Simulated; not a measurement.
{"formula": "CaFeO3", "space_group": "Pnma", "property": "magnetic ground state among collinear orders", "method": {"name": "r²SCAN", "program": "dft", "known_error": "On oxides and halides that come out as metals without a U in our tests, it told rightly whether a magnet has a net moment or is an antiferromagnet in 25 of 44, and gave moments to 32 of 38 that have no magnetic order. Its competing phases and elements may have used any of our builds. Put on one zero, their energies agreed within 0.13 meV per atom in nine of ten, but about one magnetic run in fifty ended in another state."}, "notes": ["The moments are spins alone, and a site's is that within a sphere whose radius is about 0.4 of its atom's shortest bond.", "A label such as O1 counts that element's sites, in the structure's order.", "The polarisation is averaged over about 0.1 eV.", "Moments that are too large can reverse the polarisation's sign, as they do in iron.", "The measured crystal that matches it was made under high pressure, and may be only metastable at normal pressure.", "In our tests r²SCAN made most magnetic metals' net moments too large, a few by over half. A weak moment can be several times too large, and even a large one may not be real.", "Without a U, r²SCAN can turn an insulating oxide or halide with moments into a metal."], "caution": "Some of these results are doubtful; see the notes after them.", "structure": {"cell": {"a": 5.323, "b": 7.482, "c": 5.287}, "sites": [["Ca", "4c", 0.0361, 0.25, 0.4933], ["Fe", "4a", 0, 0, 0], ["O", "4c", 0.4895, 0.25, 0.564], ["O", "8d", 0.2153, 0.5335, 0.7152]], "relaxed_in": "r²SCAN", "starting_structure": "a measured one from the Crystallography Open Database"}, "values": {"magnetic_order": "ferromagnetic", "kind_of_order_is_decided_in_this_method": false, "net_moment_μB_per_formula_unit": 3.88, "magnetisation_T": 0.86, "site_moments_μB": {"Fe": 3.15, "O1": 0.14, "O2": 0.14}, "spin_polarisation_at_fermi_level_percent": 2, "list_of_orders": [{"order": "parallel spins", "energy_meV_per_magnetic_atom": 0}, {"order": "spins opposed in 1/6 of the Fe–Fe pairs at 3.75 Å and 2/5 at 5.30 Å", "energy_meV_per_magnetic_atom": 2.0}, {"order": "spins opposed in 1/3 of the Fe–Fe pairs at 3.75 Å and 2/5 at 5.30 Å", "energy_meV_per_magnetic_atom": 16.4}, {"order": "spins opposed in 1/3 of the Fe–Fe pairs at 3.75 Å and 3/5 at 5.30 Å", "energy_meV_per_magnetic_atom": 17.5}, {"order": "spins opposed in all of the Fe–Fe pairs at 3.75 Å and none at 5.30 Å", "energy_meV_per_magnetic_atom": 239}]}, "measured": ["Measured: ordered moment 3.5 μB (for Fe, the larger of two Fe moments, in a spiral model, at 15 K, by neutron diffraction, on a powder)."], "ground_state": {"method": "r²SCAN", "program": "dft", "energy_above_hull_meV_per_atom": 0}, "notes_on_the_results": {"notes": ["By their coarse meshes of k-points, the list's energies can be several meV off.", "Learned potentials relaxed some other structures of this formula and put them higher, and DFT didn't calculate them, so one may still be lower.", "The magnetic order is undecided, since the lowest states are too close to rank with confidence. One of them has opposed spins and no net moment, and the values are for another. The pairs that O bridges at over 140° are Fe–O–Fe at 3.75 Å (158 to 159°).", "This is the lowest state found from 19 collinear starts. The list's distances and energies, per Fe, are from rougher runs with fewer k-points, on the structure relaxed from parallel spins. With the two compared states relaxed and with the full k-points, the best other state lies 1.2 meV per Fe higher. The best other state turns over less often than the simplest orders do, as with two layers up and two down, or unevenly, as with one spin in four. Against parallel spins, the lowest of the simplest lies at +45 meV per Fe with the full k-points. The list leaves out further states, from +23 up.", "By our own fit to the orders' energies, the couplings compete. So a non-collinear order, which this search leaves out, may be lower.", "It isn't a half-metal: the minority spin has a gap of 0.91 eV, but the Fermi level lies 0.21 eV above it."]}}